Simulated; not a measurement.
{"formula": "Ba2WO5", "space_group": "Pnma", "property": "point defect", "of": {"defect": "Ba vacancy", "site": ["Ba", "4c", 0.0218, 0.25, 0.2144]}, "method": {"name": "r²SCAN supercell at one k-point, searched from several starting structures in PBEsol, corrected for its size, and set against HSE06's band edges, with the energies of the states that are stable or nearly so from a larger supercell of 320 atoms", "program": "VASP 6.6.1, with our DFT code for the band edges and the permittivity, and pydefect 0.10.1 for the correction", "known_error": "This sort of defect wasn't checked systematically, but donors' levels deeper than 0.1 eV were 0.4 eV from measured ones on average, and anion vacancies' 0.6 eV; formation energies were 0.5 eV off for Schottky and Frenkel pairs, nearly all in halides, and a like calculation of neutral oxygen vacancies was 0.8 eV off; those tests had no larger supercell."}, "notes": ["At a charge of 0 or above, the vacancy's holes can bond the anions around it in many ways. So further starting structures brought those anions together, or moved one towards the empty site. The most promising new structures, if any, were also relaxed in r²SCAN, and count where it finds them clearly lower. A still lower one isn't ruled out.", "Only the nearest neighbours are listed, so longer bonds may be left out. An element's sites are numbered in the order in which the structure lists them. In such a compound of W, HSE06's gap may be too wide as well as too narrow, and the levels' depths err with it. The edges' error also passes into the formation energies of charged states, and of those with a shallow or localised carrier.", "The remaining notes are on the crystal's structure and ground state.", "In a wide-gap oxide of Ti, V, Nb, Ta, Mo or W, the gap in r²SCAN is typically 0 to 15% below the measured edge of absorption, by our tests."], "caution": "Some of these results are doubtful; see the notes after them.", "values": {"host_band_gap_eV": 4.25, "stable_charges": [2, 0, -2], "further_charges_may_be_stable": true, "transition_levels": [{"charges": "+2/0", "above_valence_band_eV": 0.92, "below_conduction_band_eV": 3.33}, {"charges": "0/-2", "above_valence_band_eV": 1.06, "below_conduction_band_eV": 3.19}], "formation_energy_with_fermi_level_at_valence_band_top_eV": {"+2": 1.42, "0": 3.26, "-1": 4.38, "-2": 5.38}, "formation_energy_with_fermi_level_in_mid_gap_eV": 1.13, "growth_for_these_energies": {"favours_the_defect": "most", "chemical_potentials_from_elements_at_0_K_eV": {"Ba": -5.25}, "in_equilibrium_with": ["O₂ gas at 1000 K and 1 bar", "solid Ba₃W₂O₉ from the Materials Project"]}, "opposite_growth": {"chemical_potentials_from_elements_at_0_K_eV": {"Ba": -1.79}, "in_equilibrium_with": ["elemental W", "solid Ba₃WO₆ (structure by analogy)"], "adds_to_formation_energy_eV": 3.46}}, "structure": {"cell": {"a": 7.422, "b": 5.736, "c": 11.533}, "sites": [["Ba", "4c", 0.0218, 0.25, 0.2144], ["Ba", "4c", 0.3229, 0.25, 0.9157], ["W", "4c", 0.322, 0.25, 0.5657], ["O", "4a", 0, 0, 0], ["O", "4c", 0.225, 0.25, 0.4092], ["O", "4c", 0.4734, 0.25, 0.6947], ["O", "8d", 0.1768, 0.0104, 0.6143]], "relaxed_in": "r²SCAN", "starting_structure": "a calculated one from the Materials Project"}, "ground_state": {"method": "r²SCAN", "program": "our DFT code", "energy_above_hull_meV_per_atom": 0, "magnetic_order": "none"}, "notes_on_the_results": {"notes": ["Charges from +2 to −2 were calculated, in a supercell of 128 atoms whose images lie 13.7 Å apart. There, at one mean-value k-point, away from Γ, VASP relaxed 94 defect structures with PBEsol, and then, with r²SCAN, the best at each charge that the defect held. A relaxation stops, often at its first step in the second functional, once it is predicted to gain under 4 meV more in the first or 8 meV in the second, and that gain is counted. One that runs out of steps may have up to 50 meV left. The size correction (after Kumagai and Oba) uses a static permittivity of 16 to over 200 by axis. Each of two sites of Ba had its own search through the charges. The numbers here are for the site Ba1, on which the defect costs least in r²SCAN, to within 0.1 eV, in mid-gap.", "Aligned by the mean electrostatic potential, HSE06's valence-band top lies 0.75 eV below r²SCAN's, and its conduction-band bottom 0.35 eV above r²SCAN's, whose gap is 3.15 eV with the supercell's settings. These values leave out spin–orbit coupling, which narrows the ground state's gap by 0.02 eV. Unless it is said below, a deep level stays put while those edges move, so its depth changes by that edge's shift.", "With r²SCAN, VASP also relaxed the states that are stable or nearly so in a larger supercell, of 320 atoms whose images lie 17.9 Å apart, and corrected them likewise. That changed their energies by −0.08 eV at +2, −0.01 eV at 0, +0.02 eV at −1 and +0.07 eV at −2. The results include those changes, while the structures, the relaxation that follows a capture and any other state's energy are the first cell's. Counting from the valence-band top, the first cell alone gave (+2/0) unsettled at 0.88 eV; (0/−2) at 1.02 eV.", "The level (+2/0) is where those two charges cross, but the charge +1 may be stable between them, since its electron might trap itself in so polar a crystal, and no distortion that would trap it was calculated. The charge of 0 may not be stable at all, since the state at a charge of +1 may lie lower. The level (0/−2) takes more than one electron at once, but there the charge −1 lies 0.06 eV higher, so near that a negative U isn't shown.", "At a charge of −2, its 10 nearest O (at first 2.62 to 2.93 Å away) move about 0.1 Å outwards. At a charge of 0, one O atom nearby moves 1.1 Å towards the site, and then has 1 O at 1.53 Å. At a charge of +2, one O atom nearby moves 1.2 Å towards the site, and then has 1 O at 1.51 Å, while one other O atom moves 1.2 Å towards the site, and 4 atoms have between them formed 2 O–O bonds of 1.51 Å.", "At a charge of 0 the defect can capture an electron from the conduction-band bottom, which frees 3.14 eV. Its luminescence isn't settled, since with the atoms held the charge of −1 didn't stay on the defect, so these numbers are only for information. The atoms then move, by 6.3 amu^½ Å in mass-weighted distance, and give 3.08 eV to phonons, so the emission peaks at 0.06 eV. Of that relaxation, 0.22 eV is the correction for the cell's size, mostly for the ions' polarisation beyond it. The motion and its forces are only those within the cell. By the forces that set off that motion, the phonons' mean energy is 9 meV, and so the Huang–Rhys factor is 353. That makes the band 0.39 eV wide at half its height in the cold, and 0.94 eV at 300 K. The two states' parabolas cross 0.00 eV up, which is the classical barrier to capture without light. Any error in HSE06's gap passes into these energies. This capture is at the level (0/−1), 1.12 eV above the valence-band top and 3.14 eV below the conduction-band bottom. That isn't among the levels above, since the state at a charge of −1 misses being stable by 0.06 eV where it comes nearest. In that state, with one unpaired electron and 58% of the atoms' spin on one O, its 10 nearest O (at first 2.62 to 2.93 Å away) move about 0.1 Å outwards.", "The levels on the other site are only for information, and are from r²SCAN's energies in the first supercell, counted from HSE06's valence-band top. On Ba2 it costs 0.36 eV more in mid-gap, and has (+4/+3) at 0.28 eV; (+3/+2) at 0.89 eV; (+2/−1) at 1.00 eV; (−1/−2) at 1.17 eV.", "These further numbers aren't settled. With a calculated band mass of 1.3 free-electron masses, a hydrogen-like model would bind the electron at a charge of +1 by roughly 0.031 eV.", "O₂ is taken as no richer than at 1000 K and 1 bar, and all else is at 0 K. With the Fermi level less than 1.56 eV below the conduction-band bottom its energy is below zero, so it would form until it had pushed the Fermi level back."]}, "run_times": {"this_property": ["Our DFT code, r²SCAN single point (32 atoms, 16 k-points): 15 s on 4 vCPUs (AMD EPYC).", "Our DFT code, HSE06 single point with band energies (32 atoms, 18 k-points, bands at 8 k-points): 6.7 min on 16 vCPUs (AMD EPYC).", "Our DFT code, r²SCAN single point with band energies (32 atoms, 54 k-points, bands at 4 k-points): 63 s on 4 vCPUs (Intel Xeon Platinum 8124M).", "Our DFT code, r²SCAN DFPT Γ-point phonons, permittivity and Born charges with their ground state (32 atoms, 16 k-points, further k-points of its own for the field's response): 1.7 min on 16 vCPUs (AMD EPYC).", "Our DFT code, r²SCAN DFPT Γ-point phonons with their ground state (32 atoms, 80 k-points): 5.0 min on 16 vCPUs (AMD EPYC).", "pydefect, finite-size charge corrections, 80 runs: 2 to 8 s each on 4 vCPUs, summing to 3.9 min.", "Its runs, timed or not, include those on the perfect crystal, and any on an element, but not those behind its hull of competing phases."]}}